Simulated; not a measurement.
{"formula": "LiTa3O8", "space_group": "C2/c", "property": "point defect", "of": {"defect": "W on Ta's site", "site": ["Ta", "4e", 0, 0.6692, 0.25]}, "method": {"name": "r²SCAN supercell at one k-point, searched from several starting structures in PBEsol, relaxed in VASP, given its energies by single points in our DFT code, corrected for its size, and set against HSE06's band edges, with VASP's changes of energy in a larger supercell of 192 atoms", "program": "VASP 6.6.1 for the supercells' structures, with our DFT code for their energies, our DFT code for the band edges and the permittivity, and pydefect 0.10.1 for the correction", "known_error": "Twenty donors' levels were 0.15 eV from measured ones on average, but the seven deeper than 0.1 eV were 0.4 off and the worst 1.4; formation energies were 0.5 eV off for Schottky and Frenkel pairs, nearly all in halides, and a like calculation of neutral oxygen vacancies was 0.8 eV off; those tests had no larger supercell. All those tests but the oxygen vacancies' had VASP's energies for the supercells, and not our DFT code's. The cells weren't relaxed again in our DFT code, which would usually change the energies only slightly. A capture's relaxation and emission peak are more sensitive to that."}, "notes": ["Spin–orbit coupling is left out, though it is strong in the 5d shell of W, so any level or spin that involves that shell is less sure.", "The remaining notes are on the crystal's structure and ground state.", "In a wide-gap oxide of Ti, V, Nb, Ta, Mo or W, the gap in r²SCAN is typically 0 to 15% below the measured edge of absorption, by our tests."], "caution": "Some of these results are doubtful; see the notes after them.", "structure": {"cell": {"a": 9.429, "b": 11.565, "c": 5.045, "beta": 90.95}, "sites": [["Li", "4e", 0, 0.1571, 0.25], ["Ta", "4e", 0, 0.6692, 0.25], ["Ta", "8f", 0.2406, 0.0868, 0.7463], ["O", "8f", 0.1167, 0.197, 0.6048], ["O", "8f", 0.1166, 0.3219, 0.0754], ["O", "8f", 0.1325, 0.4365, 0.5817], ["O", "8f", 0.1461, 0.0491, 0.0639]], "relaxed_in": "r²SCAN", "starting_structure": "a calculated one from the Materials Project"}, "values": {"host_band_gap_eV": 4.94, "stable_charges": [1, 0, -1, -2], "transition_levels": [{"charges": "+1/0", "above_valence_band_eV": 3.8, "below_conduction_band_eV": 1.14}, {"charges": "0/-1", "above_valence_band_eV": 4.16, "below_conduction_band_eV": 0.78}, {"charges": "-1/-2", "above_valence_band_eV": 4.69, "below_conduction_band_eV": 0.25}], "formation_energy_with_fermi_level_at_valence_band_top_eV": {"+1": -3.08, "0": 0.72, "-1": 4.88, "-2": 9.57}, "formation_energy_with_fermi_level_in_mid_gap_eV": -0.61, "growth_for_these_energies": {"favours_the_defect": "most", "chemical_potentials_from_elements_at_0_K_eV": {"W": -0.06, "Ta": -3.07}, "in_equilibrium_with": ["solid LiTaO₃ from the Materials Project", "solid WO₂ from the Materials Project", "solid W₁₈O₄₉ from the Materials Project"]}, "unpaired_electrons": {"+1": 0, "0": 1, "-1": 2, "-2": 3}, "capture_of_a_carrier": {"charge_before": 0, "captures": "hole", "zero_phonon_line_eV": 3.8, "relaxation_energy_eV": 0.84, "mean_phonon_energy_meV": 96, "huang_rhys_factor": null, "classical_barrier_to_nonradiative_capture_eV": null, "emission_peak_if_radiative_eV": 2.96, "emission_width_at_300_K_eV": 0.69}}, "ground_state": {"method": "r²SCAN", "program": "our DFT code", "energy_above_hull_meV_per_atom": 0, "magnetic_order": "none"}, "notes_on_the_results": {"notes": ["Charges from +1 to −3 were calculated, in a supercell of 96 atoms whose images lie 10.1 Å apart. There, at one mean-value k-point, away from Γ, VASP relaxed 69 defect structures with PBEsol, and then, with r²SCAN, the best at each charge that the defect held. A relaxation stops, often at its first step in the second functional, once it is predicted to gain under 4 meV more in the first or 8 meV in the second, and that gain is counted. One that runs out of steps may have up to 50 meV left. The size correction (after Kumagai and Oba) uses a static permittivity of 24 to 30 by axis. Each of two sites of Ta had its own search through the charges. The numbers here are for the site Ta1, on which the defect costs least in r²SCAN, to within 0.05 eV, at a charge of −1.", "Aligned by the mean electrostatic potential, HSE06's valence-band top lies 0.70 eV below r²SCAN's, and its conduction-band bottom 0.33 eV above r²SCAN's, whose gap is 3.91 eV with the supercell's settings. These values leave out spin–orbit coupling, which narrows the ground state's gap by 0.03 eV. Unless it is said below, a deep level stays put while those edges move, so its depth changes by that edge's shift.", "The formation energies and levels are from single points in our DFT code with r²SCAN, at the same k-point, on the structures that VASP relaxed: the perfect cell's and the defect's at charges of +1, 0, −1, −2 and −3. The elements' energies are our DFT code's too, as the chemical potentials are. The structures, the spins, the orbitals that decide which states count, the changes in the larger supercell and the relaxation that follows a capture are VASP's. So are r²SCAN's own gap and band edges above, and the energy by which the perfect crystal traps a carrier, which therefore compares only roughly with the energies here. Any other structure's energy is VASP's, plus the two codes' difference at the nearest of those charges.", "With r²SCAN, VASP also relaxed the states that are stable or nearly so in a larger supercell, of 192 atoms whose images lie 13.7 Å apart, and corrected them likewise. That changed their energies by +0.02 eV at +1, +0.01 eV at 0, +0.04 eV at −1 and +0.03 eV at −2. The results include those changes, while the structures, the relaxation that follows a capture and any other state's energy are the first cell's. Counting from the valence-band top, the first cell alone gave (+1/0) at 3.81 eV; (0/−1) at 4.12 eV; (−1/−2) at 4.70 eV.", "At a charge of +1, it has 6 O at 1.88 to 2.00 Å, where Ta had 6 O at 1.95 to 2.04 Å. At a charge of 0, with one unpaired electron and 79% of the atoms' spin on one W, it has 6 O at 1.91 to 2.02 Å, where Ta had 6 O at 1.95 to 2.04 Å. At a charge of −1, with two unpaired electrons and 79% of the atoms' spin on one W, it has 6 O at 1.97 to 2.03 Å, where Ta had 6 O at 1.95 to 2.04 Å. At a charge of −2, with three unpaired electrons and 77% of the atoms' spin on one W, it has 6 O at 2.03 to 2.10 Å, where Ta had 6 O at 1.95 to 2.04 Å.", "At a charge of 0 the defect can capture a hole from the valence-band top, which frees 3.80 eV. The atoms then move, by 1.2 amu^½ Å in mass-weighted distance, and give 0.84 eV to phonons, so the emission peaks at 2.96 eV. Of that relaxation, 0.32 eV is the correction for the cell's size, mostly for the ions' polarisation beyond it. The motion and its forces are only those within the cell. By the forces that set off that motion, the phonons' mean energy is 96 meV. That makes the band 0.67 eV wide at half its height in the cold, and 0.69 eV at 300 K. The classical barrier to capture and the Huang–Rhys factor are too sensitive to the small forces that were left on the initial structure to be given. Any error in HSE06's gap passes into these energies. Stiff modes rule the phonons' mean energy, so a Huang–Rhys factor made from it would be a lower bound. This isn't the light of a transition within W's own d or f shells, which wasn't calculated. The hole is taken from its band's edge, though by this method it first traps itself in this crystal, by 0.77 eV, which would lower the zero-phonon line by as much. In our tests in GaN, this method's emission peaks were 0.15 to 0.9 eV too low.", "Where W has a partly filled d or f shell, its levels are less sure, since r²SCAN misplaces such a shell. That near the conduction-band bottom, and at so high a charge, (−1/−2) may not lie in the gap at all, given the error of the correction for the cell's size.", "The levels on the other site are only for information, and are from r²SCAN's energies in the first supercell, counted from HSE06's valence-band top. On Ta2 it costs 0.34 eV less in mid-gap, and has (+1/0) at 4.16 eV; (0/−1) at 4.41 eV; (−1/−2) at 4.54 eV; (−2/−3) at 4.61 eV.", "These numbers aren't settled, and are only for information. With the Fermi level at the valence-band top, the formation energy came out at 15.71 eV at a charge of −3.", "O₂ is taken as no richer than at 1000 K and 1 bar, and all else is at 0 K. With the Fermi level less than 3.08 eV above the valence-band top, or less than 0.15 eV below the conduction-band bottom, its energy is below zero, so it would form until it had pushed the Fermi level back.", "The level (−1/−2) lies inside r²SCAN's own conduction band, and would leave the gap if it moved with that edge to HSE06's. By this method, the last electron at a charge of −2 is bound hardly more deeply, if at all, than one that traps itself in the perfect crystal, which gains perhaps 0.16 eV with its self-interaction avoided. So it may belong or pass to the host, and that charge may not be stable. Each charge's spin was chosen at a k-point that splits degenerate levels, and in PBEsol unless another came close there, so a higher one may be the true one. Only the nearest neighbours are listed, so longer bonds may be left out. An element's sites are numbered in the order in which the structure lists them. In such a compound of Ta, HSE06's gap may be too wide as well as too narrow, and the levels' depths err with it. The edges' error also passes into the formation energies of charged states, and of those with a shallow or localised carrier."]}, "run_times": {"this_property": ["Our DFT code, r²SCAN single point, 7 runs: from 7 s (24 atoms, 36 k-points) to 2.1 min (96 atoms, 1 k-point, spin-polarised, charged cell) on 4 vCPUs, summing to 8.4 min.", "Our DFT code, HSE06 single point with band energies (24 atoms, 24 k-points, bands at 6 k-points): 64 s on 16 vCPUs (AMD EPYC).", "Our DFT code, r²SCAN single point with band energies (24 atoms, 90 k-points, bands at 4 k-points): 7 s on 16 vCPUs (AMD EPYC).", "Our DFT code, r²SCAN DFPT Γ-point phonons, permittivity and Born charges with their ground state (24 atoms, 36 k-points, further k-points of its own for the field's response): 52 s on 16 vCPUs (AMD EPYC).", "pydefect, finite-size charge corrections, 79 runs: 2 to 4 s each on 4 vCPUs, summing to 2.9 min.", "Its runs, timed or not, include those on the perfect crystal, and any on an element, but not those behind its hull of competing phases."]}}